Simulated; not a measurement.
{"formula": "Co3B7O13Cl", "space_group": "R3c", "property": "orbital make-up of the electronic states", "method": {"name": "r²SCAN+U (U = 2.3 eV on Co), with Löwdin's projections of the states", "program": "our DFT code", "known_error": "In our tests on eleven compounds of Cr to Ni, VASP's U, which acts on other orbitals than our DFT code's, gave the d states 1 to 9 points more of the valence edge, in one made the lowest empty state another band's, and moved the d states' centre up by up to 0.4 eV and the anion's p down by up to 0.6 in the five where those were compared, while another choice of orbitals often changes a share by 10 to 60% of itself."}, "notes": ["Our DFT code projects the states on free atoms' orbitals, made orthogonal by Löwdin's method, and our own script averages over energy, so counts and shares are approximate.", "A shell's centre is the mean energy of the middle 80% of its filled states, over all its element's atoms, and its marks are the means around their 10% and 90% points. Its count includes its share of the bonds, so a formally empty shell has one too.", "What a shell has below the lowest energy that is counted, as in the 2s bands of N, O and F, is left out, so its count can be short.", "Energies are from the valence-band top, and states are counted down to −12 eV. A shell may have gaps between its marks, so its centre is a mean and needn't be a level. Weight in a distant band can pull a mark far out, and the centre too.", "The U lowers the filled states of the shell that it acts on and raises the empty ones, so these figures depend on its size.", "The shares of the highest filled and the lowest empty state are means over any states that are degenerate with them. Those within 0.3 eV can differ, since a flatter band nearby can outweigh that state.", "The rest of the states lies in shells that aren't named, such as most elements' outer s, or in no orbital, as between the atoms. Most metals' empty p shells aren't projected on, so their neighbours' counts and shares take in part of that weight.", "The remaining notes are on the crystal's structure and ground state.", "In our tests on oxides, the gap in r²SCAN with a U missed measured ones by 0.5 eV on average, and was about as often too wide as too narrow.", "r²SCAN+U can choose the wrong magnetic order, or give one to a crystal that really has none."], "caution": "The crystal's structure or ground state is in some doubt; see the notes after the results.", "values": {"filled_shells": {"Co 3d": {"electrons_per_atom": 7.2, "centre_eV": -2.47, "lower_mark_eV": -4.9, "upper_mark_eV": -0.3}, "B 2p": {"electrons_per_atom": 1.1, "centre_eV": -5.94, "lower_mark_eV": -8.1, "upper_mark_eV": -2.7}, "O 2p": {"electrons_per_atom": 5.0, "centre_eV": -3.78, "lower_mark_eV": -7.9, "upper_mark_eV": -0.8}, "Cl 3p": {"electrons_per_atom": 5.6, "centre_eV": -2.46, "lower_mark_eV": -4.1, "upper_mark_eV": -0.8}}, "shares_within_0.3_eV_of_the_valence_band_top_percent": {"Co 3d": 47, "O 2p": 47, "Cl 3p": 4, "B 2p": 1, "the rest": 2}, "shares_within_0.3_eV_of_the_conduction_band_bottom_percent": {"Co 3d": 92, "O 2p": 3, "Cl 3p": 2, "the rest": 3}, "shares_of_the_highest_filled_state_percent": {"O 2p": 57, "Co 3d": 40, "Cl 3p": 1, "B 2p": 1, "the rest": 2}, "shares_of_the_lowest_empty_state_percent": {"Co 3d": 93, "O 2p": 2, "B 2p": 1, "Cl 3p": 1, "the rest": 3}}, "structure": {"cell": {"a": 8.546, "c": 21.026}, "sites": [["Co", "18b", 0.0384, 0.5177, 0], ["B", "6a", 0, 0, 0.1085], ["B", "18b", 0.0037, 0.5017, 0.2564], ["B", "18b", 0.1019, 0.2043, 0.4783], ["O", "6a", 0, 0, 0.4956], ["O", "18b", 0.0002, 0.1601, 0.6115], ["O", "18b", 0.0229, 0.2212, 0.9191], ["O", "18b", 0.0259, 0.4377, 0.6949], ["O", "18b", 0.0709, 0.3759, 0.1372], ["Cl", "6a", 0, 0, 0.2736]], "relaxed_in": "r²SCAN+U (U = 2.3 eV on Co)", "starting_structure": "a calculated one from the Materials Project"}, "ground_state": {"method": "r²SCAN+U", "program": "our DFT code", "energy_above_hull_meV_per_atom": 0, "magnetic_order": "antiferromagnetic"}, "notes_on_the_results": {"notes": ["The remaining notes are on the crystal's structure and ground state.", "The electrons with a U may settle in several states, and this is the lowest that a search found in this cell."]}, "run_times": {"this_property": ["Our DFT code, r²SCAN+U single point with density of states (48 atoms, 4×4×4 k-mesh, 8×8×8 k-mesh for the density of states, spin-polarised): 14 min on 16 vCPUs (AMD EPYC)."]}}